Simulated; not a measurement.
{"formula": "LaGeSbO6", "space_group": "P312", "property": "lattice thermal conductivity", "of": {"temperature_K": 600}, "method": {"name": "the phonons' Boltzmann equation with three-phonon, four-phonon and isotope scattering, and wave-like tunnelling between branches, on forces from r²SCAN", "program": "The DFT code, phono3py 4.13 and FourPhonon 1.3, with our own scripts for the force constants", "known_error": "In our test of r²SCAN near 300 K on 44 crystals that are bonded in three dimensions, it lay typically 13% above single crystals' measured values and 50% above polycrystals', and one in ten was off by a factor of 2."}, "notes": ["The crystal is taken as perfectly ordered, and any mixing of its elements on one kind of site, as in a solid solution, would usually lower the conductivity, and greatly if their masses differ widely.", "The conductivity is a mean over directions, for the perfect lattice as it is at 0 K, whether or not that survives to this temperature.", "The force constants were fitted to the forces in 158 randomly displaced supercells, with Born charges found by perturbation theory with r²SCAN.", "The strongest bonds set the cubic forces' share, which says little of a loosely held atom.", "The carriers' medians are weighted by the heat that each mode carries, and that of the free path needn't be the product of the other two. These medians follow whichever modes still carry the heat, so more scattering can raise them.", "Branches are counted from the lowest at each wavevector.", "The phonons' mesh has 1,089 wavevectors, and a listed mode's share of the heat is that of all its equivalent wavevectors together. The modes nearest Γ also stand for the longer waves that the mesh misses, so their shares, and those of the lowest frequencies, depend on the mesh.", "Tunnelling between branches is in the conductivity, and is left out of the shares of the heat and of the medians.", "Wavevectors q are in the reciprocal axes of the conventional cell.", "The values leave out spin–orbit coupling.", "The remaining notes are on the crystal's structure and ground state.", "The gap in r²SCAN is typically 20 to 30% too narrow, by our tests."], "caution": "Some of these results are doubtful; see the notes after them.", "structure": {"cell": {"a": 5.127, "c": 5.246}, "sites": [["La", "1a", 0, 0, 0], ["Ge", "1d", "1/3", "2/3", 0.5], ["Sb", "1f", "2/3", "1/3", 0.5], ["O", "6l", 0.0116, 0.3803, 0.2933]], "relaxed_in": "r²SCAN", "starting_structure": "a calculated one, made by putting other elements into a structure from the Materials Project or the Crystallography Open Database and relaxing it with the learned potential PET-OMat"}, "values": {"conductivity_W_per_m_K": 4.6, "conductivity_by_axis_W_per_m_K": {"a": 5.0, "b": 5.0, "c": 3.7}, "isotopically_pure_conductivity_W_per_m_K": 4.6, "conductivity_in_100_nm_grains_W_per_m_K": 3.7, "conductivity_by_axis_within_one_100_nm_grain_W_per_m_K": {"a": 4.1, "b": 4.1, "c": 2.9}, "frequency_below_which_heat_is_carried_in_100_nm_grains_cm-1": {"50%": 81, "90%": 306}, "percent_of_heat_by_the_lowest_three_branches_in_100_nm_grains": 67, "lattice_thermal_diffusivity_mm2_per_s": 1.6, "isochoric_heat_capacity_MJ_per_m3_K": 2.87, "heat_carriers": {"median_free_path_nm": 13, "median_speed_km_per_s": 3.0, "median_lifetime_ps": 4.4, "percent_of_heat_capacity_that_carries_half_the_heat": 1.6}, "frequency_below_which_heat_is_carried_cm-1": {"50%": 74, "90%": 290}, "percent_of_heat_by_frequency_cm-1": {"0 to 50": 28, "50 to 100": 41, "100 to 150": 11, "150 to 200": 6, "200 to 250": 3, "250 to 300": 3, "300 to 350": 4, "350 to 400": 1, "over 400": 4}, "percent_of_heat_by_branch": {"1": 23, "2": 24, "3": 27, "4": 3, "5": 2, "6": 3, "7 to 27": 18}, "modes_that_carry_the_most_heat": [{"branch": 3, "at": "q = (1/11, 0, 0)", "equivalent_wavevectors": 6, "frequency_cm-1": 47, "speed_km_per_s": 6.7, "lifetime_ps": 21, "percent_of_heat": 7.5}, {"branch": 2, "at": "q = (1/11, 0, 1/9)", "equivalent_wavevectors": 12, "frequency_cm-1": 34, "speed_km_per_s": 3.7, "lifetime_ps": 20, "percent_of_heat": 3.9}, {"branch": 1, "at": "q = (1/11, 0, 1/9)", "equivalent_wavevectors": 12, "frequency_cm-1": 30, "speed_km_per_s": 3.8, "lifetime_ps": 17, "percent_of_heat": 3.5}, {"branch": 3, "at": "q = (1/11, 0, 1/9)", "equivalent_wavevectors": 12, "frequency_cm-1": 60, "speed_km_per_s": 6.1, "lifetime_ps": 6.2, "percent_of_heat": 3.2}, {"branch": 3, "at": "q = (0, 0, 1/9)", "equivalent_wavevectors": 2, "frequency_cm-1": 40, "speed_km_per_s": 5.5, "lifetime_ps": 32, "percent_of_heat": 3.0}, {"branch": 2, "at": "q = (1/11, 0, 0)", "equivalent_wavevectors": 6, "frequency_cm-1": 27, "speed_km_per_s": 4.0, "lifetime_ps": 15, "percent_of_heat": 1.9}, {"branch": 3, "at": "q = (1/11, 1/11, 0)", "equivalent_wavevectors": 6, "frequency_cm-1": 79, "speed_km_per_s": 6.2, "lifetime_ps": 7.7, "percent_of_heat": 1.8}, {"branch": 2, "at": "q = (1/11, 1/11, 0)", "equivalent_wavevectors": 6, "frequency_cm-1": 41, "speed_km_per_s": 3.5, "lifetime_ps": 15, "percent_of_heat": 1.2}], "heat_capacity_weighted_anharmonic_linewidth_percent_of_frequency": 2.6, "cubic_forces_at_classical_thermal_displacements_percent_of_harmonic": 19, "four_phonon_percent_of_heat_carrying_phonons_scattering": 9, "tunnelling_percent_of_conductivity": 9}, "ground_state": {"method": "r²SCAN", "program": "dft", "energy_above_hull_meV_per_atom": 0, "magnetic_order": "none"}, "notes_on_the_results": {"notes": ["The conductivity would be 9% higher without four-phonon scattering, and 1% higher in the relaxation-time approximation.", "Our own correction for the longest sound waves, which phono3py's mesh samples poorly, gives 10% of the conductivity.", "The grains' walls are taken to scatter every phonon. The conductivity in grains includes 0.41 W/(m K) of tunnelling, which was calculated again with the walls' scattering added to the modes' widths. The values by axis within one grain include tunnelling.", "Tunnelling isn't calculated again for the mean values without four-phonon scattering and with one isotope of each element, but is held at 0.40 W/(m K).", "By the fitted force constants, the lowest optical mode at Γ is 121 cm⁻¹, moving the atoms mostly perpendicular to c, with 67% of its kinetic energy on La, 13% on O and 13% on Sb; and the lowest mode of the waves that double the cell, at L, is 36 cm⁻¹, moving the atoms mostly perpendicular to c, with 58% of its kinetic energy on La, 18% on Sb and 16% on O. Under 40 cm⁻¹ the fit can be off by tens of cm⁻¹, and can hide a weak instability. A mode can be low because its atoms are heavy, so these shares needn't show which atom is held most loosely.", "A separate calculation of its harmonic spectrum, by frozen waves, found no imaginary mode at its own wavevectors."]}, "run_times": {"this_property": ["Drawing of randomly displaced supercells: 1 s on 4 vCPUs (Intel Xeon).", "r²SCAN single point, 160 runs: from 10 s (27 atoms, 12 k-points) to 27 s (45 atoms, 9 k-points) on 4 vCPUs, summing to 44 min.", "r²SCAN single point, 2 runs (45 atoms, 12 k-points): 10 s each on 16 vCPUs (AMD EPYC).", "r²SCAN DFPT permittivity and Born charges with their ground state (9 atoms, 81 k-points, further k-points of its own for the field's response): 17 s on 4 vCPUs (AMD EPYC).", "phono3py and FourPhonon, phonon Boltzmann transport with three-phonon scattering and randomly sampled four-phonon processes, after a fit of force constants to given forces (9 atoms, 1,089 three-phonon q-points): 4.1 min on 16 vCPUs (AMD EPYC).", "Together these used 4.1 vCPU-hours."]}}